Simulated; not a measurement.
{"formula": "Rh14CuZn", "space_group": "P4/mmm", "property": "plasma frequency and Fermi velocity", "method": {"name": "r²SCAN", "program": "The DFT code and BoltzTraP2 26.3.1", "known_error": "In our tests on 28 metals, its plasma frequencies missed the measured ones by 13% in the median and were mostly too high, most of all in the magnets Fe and FeSn, at 1.7 and 2.6 times the measured."}, "notes": ["BoltzTraP2 interpolated the bands from 4059 irreducible k-points. The sums over the Fermi surface are at 300 K, without spin–orbit coupling. The plasma frequency is Drude's, unscreened. All electrons are taken to have one mean free path λ, which isn't calculated. Correlations that make electrons heavier are left out."], "values": {"plasma_frequency_eV": 4.89, "rms_fermi_velocity_1e5_m_per_s": 2.94, "resistivity_times_mean_free_path_1e-16_ohm_m2": 7.1, "lowest_plasma_frequency_eV": 3.88, "highest_plasma_frequency_eV": 5.32, "resistivity_times_mean_free_path_along_best_axis_1e-16_ohm_m2": 6.16, "resistivity_times_mean_free_path_along_worst_axis_1e-16_ohm_m2": 10.2}, "structure": {"cell": {"a": 5.362, "c": 7.572}, "sites": [["Rh", "1a", 0, 0, 0], ["Rh", "1c", 0.5, 0.5, 0], ["Rh", "2e", 0, 0.5, 0.5], ["Rh", "2f", 0, 0.5, 0], ["Rh", "8r", 0.2494, 0.2494, 0.2487], ["Cu", "1b", 0, 0, 0.5], ["Zn", "1d", 0.5, 0.5, 0.5]], "relaxed_in": "r²SCAN", "starting_structure": "a calculated one from the Alexandria database"}, "ground_state": {"method": "r²SCAN", "program": "dft", "energy_above_hull_meV_per_atom": 37, "magnetic_order": "none"}, "notes_on_the_results": {"notes": ["The plasma frequency is 5.32 eV in the ab plane and 3.88 along c, with a root mean square of 4.89. On their own k-mesh, these sums have 1.44 states per eV and atom at the Fermi level.", "The resistivity times λ is 6.16 × 10⁻¹⁶ Ω m² in the ab plane and 10.2 along c, with a harmonic mean of 7.10."]}, "run_times": {"this_property": ["r²SCAN single point with band energies, 19 runs (16 atoms, 216 k-points): from 8 s (bands at 48 k-points) to 83 s (bands at 585 k-points) on 16 vCPUs, summing to 13 min.", "BoltzTraP2, band interpolation and Boltzmann transport, 5 runs (16 atoms): from 4 s (20 bands, 100 irreducible k-points) to 28 s (20 bands, 1,521 irreducible k-points) on 4 vCPUs (AMD EPYC), summing to 51 s.", "BoltzTraP2, band interpolation and Boltzmann transport (16 atoms, 20 bands, 4,059 irreducible k-points): 2.2 min on 32 vCPUs (AMD EPYC).", "Together these used 4.6 vCPU-hours."]}}